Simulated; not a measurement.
{"formula": "PbPaBr6", "space_group": "R-3", "property": "relaxed structure and formation energy", "method": {"name": "r²SCAN+rVV10", "program": "dft", "known_error": "On compounds of Pa to Cm in our tests, with or without rVV10, it missed over 50 measured formation enthalpies by 0.07 to 0.08 eV per atom and 147 volumes by 2.2% on average. Its competing phases and elements may have used any of our builds. Put on one zero, their energies agreed within 0.13 meV per atom in nine of ten, but about one magnetic run in fifty ended in another state."}, "notes": ["A learned potential took the relaxation's first steps, and DFT finished it. No distortion of lower symmetry was looked for, except any that an order of spins or orbitals brings, so the crystal may be unstable against one.", "The values with spin–orbit coupling rest on a further run, with no atom moved and the spins started along c. All the others leave it out. With Pa to Cm we haven't tested the coupling's effect on the formation energy against measurement, and it can differ much between functionals and between programs.", "The hull is built from a list of measured and predicted phases of these elements, in the same method. Most of those were relaxed by a learned potential and then loosely by DFT, which in a few left the potential's cell as it was.", "In our tests the cohesive energies of Th to Cm missed by up to 1 eV per atom.", "Without spin–orbit coupling, which lowers free atoms of Tl, Pb, Bi and Po, the cohesive energy is too high.", "Our list of phases has no other structure of this formula, so none was compared.", "Few compounds of Pa have been made, so a missing competing phase is likelier than usual.", "A partly filled 5f shell has several states in r²SCAN, and a calculation can end in one that is up to 0.1 eV per atom above the lowest, with another gap and another ranking of the magnetic orders.", "The moments on protactinium are the spins alone, without the orbital moment, which opposes the spin and is usually as large or larger. The real moments on protactinium, and their order, may be quite different, or they may vanish.", "Protactinium has no stable isotope, so this crystal is radioactive.", "Its two gaps alone don't show whether spin–orbit coupling has inverted the bands.", "With spin–orbit coupling a gap in r²SCAN+rVV10 is usually too narrow, unless the bands are inverted, so it needn't be nearer the real one than the gap without.", "r²SCAN+rVV10 can choose the wrong magnetic order, or give one to a crystal that really has none."], "caution": "Some of these results are doubtful; see the notes after them.", "values": {"formation_energy_eV_per_atom": -1.429, "energy_above_hull_meV_per_atom": 21, "cohesive_energy_eV_per_atom": 3.79, "band_gap_eV": 1.09, "gap_is_direct": true, "least_direct_gap_eV": 1.09, "density_g_per_cm3": 5.44, "volume_Å3_per_atom": 35.0, "magnetic_order": "ferromagnetic", "kind_of_order_is_decided_in_this_method": false, "net_moment_μB_per_formula_unit": 1.0, "formation_energy_with_spin_orbit_eV_per_atom": -1.391, "band_gap_with_spin_orbit_eV": 0.75, "dimensions_of_bonding": 3, "is_polar": false, "nearest_neighbours_Å": {"Pa–Br": 2.8, "Pb–Br": 3.02}, "neighbours": {"Pb": "6 Br at 3.02 Å [PbBr₆ octahedron]", "Pa": "6 Br at 2.80 Å [PaBr₆ octahedron]", "Br": "1 Pa at 2.80 Å and 1 Pb at 3.02 Å"}, "lowest_mixture_of_other_formulas": [{"formula": "PaBr4", "space_group": "I4_1/a", "share_of_atoms": 0.625, "formation_energy_eV_per_atom": -1.688, "structure_is_by_analogy": true}, {"formula": "PbBr2", "space_group": "Pnma", "share_of_atoms": 0.375, "formation_energy_eV_per_atom": -1.055, "structure_is_from": "the Materials Project"}], "energy_above_that_mixture_meV_per_atom": 21}, "structure": {"cell": {"a": 7.028, "c": 19.637}, "sites": [["Pb", "3a", 0, 0, 0], ["Pa", "3b", 0, 0, 0.5], ["Br", "18f", 0.0273, 0.341, 0.4187]], "relaxed_in": "r²SCAN+rVV10", "before_relaxation": {"source": "a calculated one from the Alexandria database", "space_group": "R-3", "cell": {"a": 7.278, "c": 20.007}, "sites": [["Pb", "3a", 0, 0, 0], ["Pa", "3b", 0, 0, 0.5], ["Br", "18f", 0.0092, 0.3222, 0.4195]]}}, "notes_on_the_results": {"notes": ["Through its 6 Br, Pb shares corners with 6 Pa. Through its 6 Br, Pa shares corners with 6 Pb.", "The formation energy is relative to fcc Pb, tetragonal Pa and solid Br₂.", "The PaBr₄ in the mixture lies 4 meV per atom below a measured form, which is in space group I4_1/amd (COD 1527192).", "The magnetic order is undecided, since the lowest states are too close to rank with confidence. The spins lie 7.0 Å or more apart and hardly couple, so they would be paramagnetic at all but the lowest temperatures.", "The gap depends on the order: in r²SCAN+rVV10 and on the same k-points, another state, with opposed spins and no net moment, has a gap that is 0.10 eV wider.", "The band gap is direct, at the zone-boundary point k = (0, 0.5, 1). Both edges of the gap belong to the majority spin. The valence bands are as high at the zone-boundary point k = (0, 0, 1.5), to within 0.01 eV. r²SCAN puts the filled 5f levels of protactinium too high and the empty ones too low, so the real gap may be much wider than r²SCAN's, as it was by 1.5 to 2 eV in our tests of three dioxides. Here k is in the reciprocal axes of the conventional cell."]}, "run_times": {"relaxation_and_ground_state": ["The learned potential PET-MAD, first guess at the structure, which DFT may not use (8 atoms): 19 s on 4 vCPUs (Intel Xeon).", "r²SCAN+rVV10 single point, 5 runs: from 7 s (8 atoms, 25 k-points, light settings) to 17 s (8 atoms, 50 k-points, spin-polarised) on 4 vCPUs (Intel Xeon), summing to 61 s.", "r²SCAN+rVV10 single point, 4 runs (spin-polarised): from 5 s (8 atoms, 162 k-points) to 18 s (16 atoms, 16 k-points, light settings) on 16 vCPUs, summing to 42 s.", "r²SCAN+rVV10 relaxation (8 atoms, 50 k-points, spin-polarised, 6 steps): 8 s on 16 vCPUs (AMD EPYC).", "r²SCAN+rVV10 single point with band energies, 2 runs (8 atoms, 162 k-points, spin-polarised): 5 s (bands at 17 k-points) and 6 s (bands at 42 k-points) on 16 vCPUs (AMD EPYC).", "r²SCAN+rVV10 single point with band energies (8 atoms, 25 k-points, bands at 13 k-points, spin-polarised): 15 s on 4 vCPUs (Intel Xeon).", "r²SCAN+rVV10+SOC single point with band energies, 2 runs (8 atoms, 25 k-points): 13 s (bands at 13 k-points) and 14 s (with a search for the band edges over many further k-points) on 16 vCPUs (Intel Xeon).", "Together these used 30 vCPU-minutes."]}}